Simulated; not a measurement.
{"formula": "YNiAl", "space_group": "P-62m", "property": "relaxed structure and ground state", "method": {"name": "optB86b-vdW", "program": "VASP 6.6.1", "in_general": "The crystal is relaxed with density functional theory in VASP, a plane-wave PAW code, using optB86b-vdW, a nonlocal van der Waals functional, with spin. DFT starts from a learned potential's guess (PET-MAD or PET-OMat) where that lies near the starting structure, and from the starting structure too where the guess goes far. A few collinear magnetic orders are tried wherever a moment survives, and the relaxation keeps the starting symmetry unless such an order lowers it. All this is at 0 K, for perfectly ordered crystals, without zero-point energy, spin–orbit coupling or a Hubbard U. VASP gives the energies, forces and stresses, and our own optimiser moves the atoms and the cell, with the stress corrected for the finite cutoff."}, "values": {"volume_Å3_per_atom": 17.94, "density_g_per_cm3": 5.39, "formation_energy_eV_per_atom": -0.634, "band_gap_eV": 0.0, "magnetic_order": "none"}, "structure": {"cell": {"a": 6.912, "c": 3.903}, "sites": [["Y", "3f", 0.4152, 0, 0], ["Ni", "1a", 0, 0, 0], ["Ni", "2d", "1/3", "2/3", 0.5], ["Al", "3g", 0.7646, 0, 0.5]], "relaxed_in": "optB86b-vdW", "starting_structure": "a calculated one from the Materials Project", "before_relaxation": {"space_group": "P-62m", "cell": {"a": 6.938, "c": 3.888}, "sites": [["Y", "3f", 0.417, 0, 0], ["Ni", "1a", 0, 0, 0], ["Ni", "2d", "1/3", "2/3", 0.5], ["Al", "3g", 0.7675, 0, 0.5]]}}, "notes_on_the_results": {"notes": ["Relaxed YNiAl: space group P-62m, 9 atoms in the primitive cell, 17.94 Å³ per atom, 5.39 g/cm³", "Neighbours: Y has 5 Ni (4 at 2.85 and 1 at 2.87 Å), 6 Al (2 at 3.11 and 4 at 3.17 Å) and 4 Y at 3.60 Å. Ni1 has 6 Al at 2.54 Å and 3 Y at 2.87 Å. Ni2 has 3 Al at 2.71 Å and 6 Y at 2.85 Å. Al has 4 Ni (2 at 2.54 and 2 at 2.71 Å), 2 Al at 2.82 Å and 6 Y (2 at 3.11 and 4 at 3.17 Å). The shortest Ni–Ni distance is 3.90 Å.", "Formation energy: −0.634 eV per atom, from hcp Y (space group P6_3/mmc), ferromagnetic fcc Ni (space group Fm-3m) and fcc Al (space group Fm-3m).", "Magnetism: no moments. No lower state came from starting with parallel or opposed spins.", "Band gap (optB86b-vdW): none, so it is a metal. The density of states at the Fermi level, averaged over about 0.1 eV, is 0.83 per eV per atom."]}, "run_times": {"this_calculation": ["VASP, optB86b-vdW single point, 14 runs (9 atoms): from 58 s (200 k-points, light settings) to 4.3 min (200 k-points, spin-polarised, light settings) on 16 vCPUs, summing to 30 min.", "VASP, optB86b-vdW single point, 4 runs (18 atoms, spin-polarised, light settings): from 7.2 min (100 k-points) to 11 min (144 k-points) on 32 vCPUs, summing to 36 min.", "The learned potential PET-OMat, finite-difference Hessian to precondition DFT's relaxation, 2 runs (9 atoms): 10 to 12 s each on 4 vCPUs (AMD EPYC).", "VASP, optB86b-vdW relaxation, 2 runs (9 atoms): 11 min (200 k-points, 8 steps) and 13 min (360 k-points, 7 steps) on 16 vCPUs (AMD EPYC).", "VASP, optB86b-vdW single point with band energies (9 atoms, 360 k-points, bands at 88 k-points): 3.2 min on 16 vCPUs (AMD EPYC).", "Together these used 34 vCPU-hours."]}}